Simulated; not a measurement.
{"formula": "Ta2RuPtSn2", "space_group": "I-42d", "property": "point defect", "of": {"defect": "Sb on Sn's site"}, "method": {"name": "HSE06 supercell at one k-point, with the atoms held where r²SCAN left them after a search in PBEsol, and corrected for its size", "program": "VASP 6.6.1, with our DFT code for the band gap and the permittivities, and pydefect 0.10.1 for the correction"}, "notes": ["Charges from +1 to −1 were calculated, in a supercell of 60 atoms whose images lie 11.6 Å apart. There, at one mean-value k-point, away from Γ, VASP relaxed ten defect structures with PBEsol, and then, with r²SCAN, the best at each charge that the defect held. A relaxation stops, often at its first step in the second functional, once it is predicted to gain under 4 meV more in the first or 8 meV in the second, and that gain is counted. One that runs out of steps may have up to 50 meV left. The size correction (after Kumagai and Oba) uses a static permittivity of 27 to 28 by axis.", "Only the nearest neighbours are listed, so longer bonds may be left out.", "A shallow level's depth isn't the hybrid's own, since the model takes its mass and permittivity from the study in r²SCAN.", "The remaining notes are on the crystal's structure and ground state.", "In an intermetallic compound, boride, carbide or silicide of a transition metal, the gap in r²SCAN can be too wide as well as too narrow."], "caution": "Some of these results are doubtful; see the notes after them.", "values": {"host_band_gap_eV": 1.44, "stable_charges": [1, 0], "further_charges_may_be_stable": true, "transition_levels": [{"charges": "+1/0", "above_valence_band_eV": 1.44, "below_conduction_band_eV": 0.0, "kind": "shallow donor"}]}, "structure": {"cell": {"a": 6.205, "c": 12.374}, "sites": [["Ta", "8d", 0.2424, 0.25, 0.125], ["Ru", "4a", 0, 0, 0], ["Pt", "4b", 0, 0, 0.5], ["Sn", "8d", 0.7547, 0.25, 0.125]], "relaxed_in": "r²SCAN", "starting_structure": "a calculated one from the Open Quantum Materials Database"}, "ground_state": {"method": "r²SCAN", "program": "our DFT code", "energy_above_hull_meV_per_atom": 0, "magnetic_order": "none"}, "notes_on_the_results": {"notes": ["VASP then ran HSE06 on two of the defect's structures and on the perfect cell, with the atoms held. Those are the states that were stable in r²SCAN or might become so, and the hybrid hasn't tested any other charge. The valence-band top is the perfect cell's highest level, moved by r²SCAN's step from its k-point to the true top, and the gap of 1.4 eV is HSE06's by our DFT code. These values leave out spin–orbit coupling, which narrows the ground state's gap by 0.05 eV.", "As the Fermi level rises through the gap, the defect's charge goes from +1 to 0. (+1/0) is shallow: no deeper state of its electron was found, and a hydrogen-like model with a calculated band mass of 0.36 free-electron masses binds it by under 0.01 eV. No negative state was found to be stable in the gap.", "Counting from the valence-band top, the study from r²SCAN's energies, in the same gap, has (+1/0) shallow, under 0.01 eV from the conduction-band bottom by a hydrogen-like model.", "At a charge of +1, it has 2 Ru at 2.64 Å, 2 Pt at 2.69 Å and 6 Ta at 3.05 to 3.20 Å, where Sn had 2 Ru at 2.67 Å, 2 Pt at 2.70 Å and 6 Ta at 3.03 to 3.18 Å.", "In HSE06 some of the charge is in a band at a charge of 0, so that state is left out.", "This method can miss carriers that trap themselves on low-spin Co in its oxides, so it may miss one on Pt and Ru here, and a shallow level may in truth be deep. At a charge of −1 the extra electrons spread widely from each of the search's usual starting structures that settled in PBEsol, whose conduction band lies too low. So four distorted starting structures were relaxed again at a k-point where that band lies 0.27 eV higher. None gave a settled structure with those electrons localised in the gap. A DX centre isn't ruled out.", "These further numbers aren't settled. A state at a charge of 0 isn't counted, since some of the charge is in a band. If it is counted, then by HSE06's own states, at +1 and 0, (+1/0) lies 0.06 eV inside the conduction band. The energy of so spread an electron depends on the cell. At its one k-point, the perfect crystal's lowest empty level lies 0.27 eV above the conduction-band bottom, and the electron gains up to 0.11 eV by exchange with itself."], "on_the_method": {"known_error": "Twenty donors' levels were 0.13 eV from measured ones on average, but the eight deeper than 0.1 eV were 0.3 off and the worst 1.2."}}, "run_times": {"this_property": ["Our DFT code, r²SCAN single point (12 atoms, 36 k-points): 12 s on 4 vCPUs (Intel Xeon).", "Our DFT code, HSE06 single point with band energies (12 atoms, 75 k-points, bands at 4 k-points): 81 s on 16 vCPUs (AMD EPYC).", "Our DFT code, r²SCAN single point with band energies (12 atoms, 75 k-points, bands at 4 k-points): 10 s on 4 vCPUs (Intel Xeon).", "Our DFT code, r²SCAN DFPT Γ-point phonons, permittivity and Born charges with their ground state (12 atoms, 5×5×5 k-mesh, further k-points of its own for the field's response): 80 s on 16 vCPUs (AMD EPYC).", "pydefect, finite-size charge corrections, 10 runs: 2 to 3 s each on 4 vCPUs (AMD EPYC), summing to 21 s.", "Its runs, timed or not, include those on the perfect crystal, and the semilocal search for the defect's structures."]}}